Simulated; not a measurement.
{"formula": "ScCoPdZn", "space_group": "F-43m", "property": "orbital make-up of the electronic states", "method": {"name": "r²SCAN, with Löwdin's projections of the states", "program": "our DFT code", "known_error": "In our tests on 61 crystals, our DFT code and VASP agreed within 0.05 eV on a centre and 1 point on a share nine times in ten, but another choice of orbitals often changes a share by 10 to 60% of itself, and typically moves a centre by 0.1 eV, or by 0.3 for an early metal's d and 0.7 for a metal's p."}, "notes": ["Our DFT code projects the states on free atoms' orbitals, made orthogonal by Löwdin's method, and our own script averages over energy, so counts and shares are approximate.", "A shell's centre is the mean energy of the middle 80% of its filled states, over all its element's atoms, and its marks are the means around their 10% and 90% points. Its count includes its share of the bonds, so a formally empty shell has one too.", "In our tests against measurement (in arXiv:1505.05245 and arXiv:2007.11150), r²SCAN put the d states of Zn and Cd 1.6 to 3.2 eV too high.", "Energies are from the Fermi level, and states are counted down to −12 eV, or −17 for Sc 3d and Zn 3d. A shell may have gaps between its marks, so its centre is a mean and needn't be a level. Weight in a distant band can pull a mark far out, and the centre too.", "Densities of states are of both spins, and are converged to about 5%, except beside narrow peaks and in dips. Those at the Fermi level are averaged over about 0.1 eV, so beside a steep edge they take in its tail.", "The d shell of Sc is wide enough to take in part of the neighbours' states, so its weight in the filled states and at the Fermi level can be too high.", "The remaining notes are on the crystal's structure and ground state.", "r²SCAN puts the magnetic metals Cr, Fe and Co too low in energy beside many of their compounds, so one that has been made can seem unstable, most of all where that element is among its competing phases.", "r²SCAN can give a metal moments that are too large, or that the real one lacks, and can choose the wrong order."], "caution": "Some of these results are doubtful; see the notes after them.", "values": {"filled_shells": {"Sc 3d": {"electrons_per_atom": 2.0, "centre_eV": -2.2, "lower_mark_eV": -5.2, "upper_mark_eV": -0.3}, "Co 3d": {"electrons_per_atom": 7.9, "centre_eV": -1.67, "lower_mark_eV": -3.2, "upper_mark_eV": -0.7}, "Pd 4d": {"electrons_per_atom": 9.3, "centre_eV": -3.56, "lower_mark_eV": -4.9, "upper_mark_eV": -2.3}, "Zn 3d": {"electrons_per_atom": 10.0, "centre_eV": -7.01, "lower_mark_eV": -7.1, "upper_mark_eV": -6.7}}, "states_at_the_fermi_level_per_eV_per_atom": 0.35, "mean_states_per_eV_per_atom_in_ranges_from_the_fermi_level": {"−1.5 to 0 eV": 0.97, "−0.3 to 0 eV": 0.48, "0 to 0.3 eV": 0.3, "0 to 1.5 eV": 0.44}, "shares_at_the_fermi_level_percent": {"Sc 3d": 31, "Co 3d": 20, "Pd 4d": 5, "Zn 3d": 1, "the rest": 43}, "states_at_the_fermi_level_per_eV_per_atom_of_its_element": {"Sc 3d": 0.43, "Co 3d": 0.28, "Pd 4d": 0.073, "Zn 3d": 0.007}}, "structure": {"cell": {"a": 6.181}, "sites": [["Sc", "4a", 0, 0, 0], ["Co", "4c", 0.25, 0.25, 0.25], ["Pd", "4d", 0.75, 0.75, 0.75], ["Zn", "4b", 0.5, 0.5, 0.5]], "relaxed_in": "r²SCAN", "starting_structure": "a calculated one from the Open Quantum Materials Database"}, "ground_state": {"method": "r²SCAN", "program": "our DFT code", "energy_above_hull_meV_per_atom": 99, "magnetic_order": "antiferromagnetic"}, "notes_on_the_results": {"notes": ["Within 1.5 eV of the Fermi level the density of states, per eV and atom and averaged over about 0.1 eV, is highest (1.94) at −1.00 eV. It stays above half of that from −1.33 to −0.83 eV. Within 1.5 eV of the Fermi level it is lowest (0.30) at +0.15 eV.", "The rest of the states lies in shells that aren't named, such as most elements' outer s, or in no orbital, as between the atoms. At the Fermi level it is so large that the named shells are a poor description. Most metals' empty p shells aren't projected on, so their neighbours' counts and shares take in part of that weight.", "The remaining notes are on the crystal's structure and ground state.", "In its magnetic order, a distortion strains the crystal by up to 1.9%, which is averaged out in the structure that is given."]}, "run_times": {"this_property": ["Our DFT code, r²SCAN single point with density of states (16 atoms, 7×7×7 k-mesh, 12×12×12 k-mesh for the density of states, spin-polarised): 84 s on 16 vCPUs (AMD EPYC)."]}}